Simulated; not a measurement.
{"material": "amorphous Si₅₈Al₄₂ oxynitride with 41% N", "family": "silicate glasses and oxynitrides", "design": {"base": "Al", "second": "Si", "second_percent": 58, "third": null, "third_percent": 0, "fourth": null, "fourth_percent": 0, "nitrogen": 41}, "nominal_atomic_percent": {"Al": 16.9, "N": 24.5, "O": 35.26, "Si": 23.34}, "method": "One cell of this glass, which learned potentials quenched from the melt and DFT then relaxed. One cell's values scatter about the glass's. Springs kept the hot anions from pairing. So fast a quench leaves more disorder than a real glass has, and the composition may really crystallise or unmix. VASP then calculated the cells in r²SCAN+rVV10 at one k-point, without spin. A cell counts as relaxed if no force is over 0.15 eV/Å. A learned potential proposes how the ions follow a strain or a field, and directions in which it slides are pinned. That can leave one cell's modulus a fifth too high. The moduli are Voigt's averages, an upper bound. Neighbours are counted within 1.32 times the cation's usual distance to its three nearest anions, and their means are over the cations. The mean bond length averages each kind of bond's median. The formation energy is from the elements' crystals and molecules, whose runs had their own cutoff and k-meshes, with no correction. The electrons' responses are plain r²SCAN's. The spectrum is of independent electrons on a finer mesh, with the empty bands raised by HSE06's shift. Tauc's line is fitted where α is 30,000 to 200,000 per cm, and no gap is given where it ends well below the cells' lowest transitions. The index is at 633 nm, from ε∞ in a finite field, with that spectrum's dispersion.", "check_against_measurements": {"summary": "Against measurements on dense films and bulk glasses of oxides and oxynitrides, this method's mean error, and its root-mean-square error in a change, were: density 1% low and 5% (45 cases); Young's modulus 18% low and 21% (29 cases); index 1% high and 3% (34 cases); dielectric constant κ 3% low and 37% (76 cases); Tauc gap 13% low and 23% (31 cases, and 1 with no value). Over amorphous materials of all sorts, they were 1% high and 2% for 50 bond lengths, and 1% high and 13% for 53 coordination numbers. No formation energy or thermal conductivity was compared.", "properties": {"density": {"bar": "met", "least_change_taken_as_resolved": "12%"}, "Young's modulus": {"bar": "missed, with an error in a change of 21% (23% among films), against a bar of 11% and 64% for predicting no change", "least_change_taken_as_resolved": "26%"}, "refractive index": {"bar": "missed, with an error in a change of 4.1% among films, against a bar of 3.5% and 19% for predicting no change", "least_change_taken_as_resolved": "7%"}, "dielectric constant κ": {"bar": "missed, with an error in a change of 37% (45% among films), against a bar of 15% and 90% for predicting no change", "least_change_taken_as_resolved": "57%"}, "Tauc gap": {"bar": "missed, with an error in a change of 23%, against a bar of 9% and 39% for predicting no change", "least_change_taken_as_resolved": "26%"}, "mean bond length": {"bar": "missed, with an error in a change of 2.7% among films, against a bar of 2% and 22% for predicting no change", "least_change_taken_as_resolved": "4%"}, "mean coordination number": {"bar": "missed, with an error in a change of 13% (15% among films), against a bar of 10% and 69% for predicting no change", "least_change_taken_as_resolved": "17%"}}}, "atoms_in_the_cell": {"Al": 17, "N": 25, "O": 36, "Si": 24}, "density_g_per_cm3": 2.873, "youngs_modulus_gpa": 167.459, "mean_coordination": 4.122, "mean_bond_length_angstrom": 1.747, "formation_energy_ev_per_atom": -2.221, "static_dielectric_constant": 6.917, "refractive_index": 1.772, "tauc_gap_ev": 5.337, "bulk_modulus_gpa": 115.188, "shear_modulus_gpa": 66.574, "electronic_dielectric_constant": 3.077, "hse06_gap_between_levels_at_gamma_ev": 4.658, "failures": [], "structure_from_the_learned_potential": {"cubic_cell_side_angstrom": 10.615, "positions_angstrom": {"Al": [[10.051, 6.732, 0.678], [7.338, 7.922, 1.129], [9.213, 4.113, 0.842], [7.418, 2.121, 9.694], [4.462, 1.759, 9.674], [1.415, 5.42, 1.832], [5.645, 2.088, 1.682], [8.82, 1.066, 1.658], [6.55, 10.141, 3.171], [8.201, 3.412, 5.906], [4.571, 8.552, 3.221], [9.346, 0.324, 4.601], [0.833, 8.616, 4.502], [4.017, 6.611, 8.946], [8.001, 0.553, 7.01], [2.871, 4.396, 6.739], [4.445, 2.67, 4.371]], "N": [[0.036, 1.459, 3.966], [8.007, 7.872, 7.59], [4.1, 4.465, 5.076], [0.148, 4.097, 4.735], [4.743, 7.048, 4.196], [4.101, 2.337, 0.761], [2.906, 2.186, 3.434], [1.513, 3.188, 7.244], [6.591, 10.116, 6.506], [5.858, 2.975, 3.224], [1.228, 7.016, 0.898], [1.477, 8.423, 6.211], [7.663, 8.023, 4.669], [1.956, 10.143, 4.371], [4.468, 4.789, 7.666], [0.752, 1.134, 9.388], [5.896, 2.772, 9.095], [10.458, 7.006, 4.284], [2.128, 5.769, 3.534], [7.138, 5.262, 8.664], [7.234, 1.422, 0.719], [9.93, 0.136, 0.532], [6.309, 6.23, 6.214], [9.336, 4.217, 7.219], [1.328, 5.61, 6.318]], "O": [[5.475, 7.398, 8.52], [8.979, 7.693, 10.222], [6.338, 6.572, 0.799], [7.207, 9.372, 0.217], [7.606, 4.224, 1.559], [3.235, 1.696, 8.519], [1.936, 9.564, 0.158], [5.507, 0.226, 1.904], [6.254, 8.543, 2.481], [4.26, 5.424, 2.145], [4.664, 5.166, 10.078], [9.673, 2.7, 1.975], [9.914, 9.338, 3.816], [6.511, 3.597, 6.12], [3.818, 9.822, 6.522], [8.427, 3.488, 4.052], [8.707, 3.27, 9.825], [10.524, 7.113, 8.101], [9.897, 9.561, 8.613], [8.808, 7.545, 2.107], [8.429, 0.962, 8.694], [9.649, 5.322, 10.028], [1.866, 3.804, 1.355], [8.595, 1.694, 5.858], [3.793, 7.299, 0.119], [5.243, 0.19, 9.819], [4.777, 1.493, 5.621], [10.225, 5.235, 1.803], [8.085, 0.397, 3.235], [2.491, 6.922, 8.309], [1.504, 0.501, 6.888], [6.956, 5.559, 3.715], [5.184, 9.908, 4.285], [1.666, 1.104, 1.662], [3.183, 8.562, 2.229], [9.032, 9.914, 6.116]], "Si": [[4.841, 6.119, 0.812], [2.256, 9.925, 6.084], [5.631, 4.373, 8.918], [8.758, 4.619, 8.815], [2.764, 2.528, 1.725], [7.747, 8.85, 6.197], [9.336, 8.049, 8.682], [10.018, 3.011, 3.619], [1.739, 1.645, 8.027], [9.137, 7.849, 3.689], [6.743, 6.737, 7.802], [5.416, 4.773, 6.22], [7.108, 4.073, 3.072], [6.394, 6.788, 4.62], [5.084, 10.555, 5.837], [9.827, 0.326, 9.435], [2.442, 8.147, 0.856], [3.793, 5.692, 3.766], [0.829, 5.685, 4.596], [1.305, 7.122, 7.26], [1.667, 1.012, 3.604], [6.25, 10.6, 0.402], [0.296, 4.125, 6.53], [1.043, 0.31, 0.329]]}}, "structure_relaxed_by_dft": {"cubic_cell_side_angstrom": 10.597, "positions_angstrom": {"Al": [[10.018, 6.717, 0.696], [7.337, 7.904, 1.114], [9.198, 4.101, 0.845], [7.412, 2.117, 9.678], [4.458, 1.742, 9.645], [1.406, 5.412, 1.823], [5.628, 2.08, 1.683], [8.799, 1.056, 1.654], [6.545, 10.12, 3.173], [8.194, 3.423, 5.891], [4.556, 8.552, 3.206], [9.34, 0.33, 4.595], [0.835, 8.601, 4.486], [4.011, 6.578, 8.926], [7.984, 0.572, 6.99], [2.87, 4.389, 6.731], [4.437, 2.672, 4.372]], "N": [[0.047, 1.461, 3.956], [7.992, 7.862, 7.58], [4.089, 4.47, 5.077], [0.145, 4.089, 4.725], [4.722, 7.047, 4.184], [4.095, 2.332, 0.746], [2.907, 2.187, 3.423], [1.517, 3.186, 7.239], [6.579, 10.111, 6.496], [5.842, 2.968, 3.223], [1.214, 7.004, 0.893], [1.47, 8.402, 6.202], [7.648, 8.022, 4.66], [1.963, 10.118, 4.357], [4.458, 4.794, 7.664], [0.751, 1.129, 9.364], [5.893, 2.752, 9.059], [10.437, 6.999, 4.289], [2.12, 5.759, 3.523], [7.13, 5.254, 8.649], [7.21, 1.417, 0.721], [9.917, 0.132, 0.535], [6.288, 6.24, 6.2], [9.321, 4.215, 7.206], [1.327, 5.599, 6.309]], "O": [[5.461, 7.388, 8.519], [8.939, 7.66, 10.209], [6.332, 6.556, 0.787], [7.213, 9.364, 0.225], [7.586, 4.212, 1.548], [3.238, 1.681, 8.487], [1.94, 9.545, 0.134], [5.488, 0.22, 1.909], [6.249, 8.522, 2.477], [4.255, 5.402, 2.145], [4.656, 5.141, 10.069], [9.652, 2.687, 1.964], [9.903, 9.33, 3.807], [6.508, 3.609, 6.111], [3.805, 9.805, 6.526], [8.411, 3.491, 4.036], [8.7, 3.263, 9.811], [10.496, 7.078, 8.09], [9.895, 9.529, 8.603], [8.798, 7.529, 2.104], [8.421, 0.955, 8.679], [9.645, 5.312, 10.024], [1.848, 3.794, 1.346], [8.597, 1.708, 5.845], [3.78, 7.271, 0.119], [5.224, 0.169, 9.804], [4.755, 1.498, 5.625], [10.198, 5.221, 1.823], [8.069, 0.406, 3.238], [2.483, 6.913, 8.31], [1.489, 0.509, 6.858], [6.938, 5.555, 3.706], [5.179, 9.891, 4.288], [1.675, 1.098, 1.651], [3.17, 8.551, 2.215], [9.021, 9.91, 6.109]], "Si": [[4.834, 6.103, 0.813], [2.246, 9.903, 6.074], [5.629, 4.357, 8.906], [8.752, 4.615, 8.804], [2.766, 2.527, 1.715], [7.736, 8.844, 6.192], [9.313, 8.025, 8.67], [10.002, 3.008, 3.604], [1.737, 1.643, 8.006], [9.121, 7.838, 3.689], [6.727, 6.732, 7.793], [5.407, 4.777, 6.212], [7.088, 4.067, 3.063], [6.374, 6.792, 4.604], [5.069, 10.54, 5.839], [9.813, 0.311, 9.421], [2.431, 8.127, 0.843], [3.78, 5.69, 3.761], [0.826, 5.678, 4.588], [1.299, 7.108, 7.255], [1.673, 1.011, 3.594], [6.234, 10.576, 0.405], [0.298, 4.115, 6.521], [1.043, 0.306, 0.321]]}}, "run_times": ["melt and quench on the learned potential PET-MAD-S 1.6 (with VASP's single points, to correct its pressure), 6 runs (99 to 102 atoms): 6,452 to 9,748 s each on 4 vCPUs (AMD EPYC).", "r²SCAN+rVV10 relaxation in VASP, 6 runs (99 to 102 atoms): 203 to 443 s each on 16 vCPUs (AMD EPYC, Intel Xeon).", "r²SCAN response to a field in VASP, 4 runs (102 atoms): 734 to 1,423 s each on 16 vCPUs (AMD EPYC).", "r²SCAN+rVV10 force constants in VASP, 4 runs (102 atoms): 336 to 606 s each on 16 vCPUs (AMD EPYC, Intel Xeon).", "r²SCAN+rVV10 elastic constants in VASP, 6 runs (99 to 102 atoms): 477 to 2,175 s each on 16 vCPUs (AMD EPYC, Intel Xeon).", "HSE06 levels in VASP, 4 runs (102 atoms): 118 to 189 s each on 16 vCPUs (AMD EPYC).", "r²SCAN optical spectrum in VASP, 4 runs (102 atoms): 451 to 696 s each on 16 vCPUs (AMD EPYC)."]}